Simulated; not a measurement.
{"formula": "Sc3S2", "space_group": "R-3c", "property": "band gap", "method": {"name": "HSE06, without phonons or spin–orbit coupling", "program": "dft", "known_error": "In our tests HSE06 closed several narrow gaps, of up to 0.3 eV, and an optical one of 0.75 eV. A zero can also be false where the real crystal has a lower symmetry."}, "notes": ["The calculation keeps the crystal's symmetry, so it could miss a gap that needs orbitals or charges to order, or atoms to pair."], "caution": "The crystal's structure or ground state is in some doubt; see the notes after the results.", "structure": {"cell": {"a": 6.229, "c": 17.771}, "sites": [["Sc", "18e", 0.3245, 0, 0.25], ["S", "12c", 0, 0, 0.1603]], "relaxed_in": "r²SCAN", "starting_structure": "a calculated one from the Alexandria database"}, "values": {"band_gap_eV": 0.0}, "ground_state": {"method": "r²SCAN", "program": "dft", "energy_above_hull_meV_per_atom": 97, "band_gap_eV": 0.0, "magnetic_order": "none"}, "notes_on_the_results": {"notes": ["The remaining notes are on the crystal's structure and ground state.", "Another structure of this formula, one from Alexandria in space group R-3m, lies 88 meV per atom below the crystal."]}, "run_times": {"this_property": ["HSE06 single point with band energies (10 atoms, 108 k-points, bands at 9 k-points): 2.6 min on 16 vCPUs (AMD EPYC)."]}}